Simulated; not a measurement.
{"formula": "Cd2TcBr8", "space_group": "C2/m", "property": "effective masses", "method": {"name": "r²SCAN+rVV10 without spin–orbit coupling or phonons, as the bare bands' conductivity masses, averaged over each edge's carriers at 300 K", "program": "The DFT code and BoltzTraP2 26.3.1"}, "notes": ["The layers lie in the bc plane.", "A carrier's mass is the harmonic mean over directions.", "The distance to the next band is the least at one k-point, among the states within 0.1 eV of the edge.", "The masses are averaged over magnetic domains.", "The moments are held in their order, which a real crystal may have lost at 300 K. Another order, even of nearly the same energy, can halve or double a heavy mass.", "Values are capped at 50 mₑ. A heavier mass is only rough, and the interpolation's noise can make it far too light.", "The remaining notes are on the crystal's structure and ground state.", "Without a U, the gap in r²SCAN+rVV10 of a compound with moments on an open d shell can be several times too narrow.", "r²SCAN+rVV10 can choose the wrong magnetic order, or give one to a crystal that really has none."], "caution": "Some of these results are doubtful; see the notes after them.", "structure": {"cell": {"a": 12.444, "b": 7.929, "c": 6.628, "beta": 89.79}, "sites": [["Cd", "4h", 0, 0.2758, 0.5], ["Tc", "2a", 0, 0, 0], ["Br", "4i", 0.12, 0, 0.6892], ["Br", "4i", 0.3616, 0, 0.353], ["Br", "8j", 0.1176, 0.2248, 0.1508]], "relaxed_in": "r²SCAN+rVV10", "starting_structure": "a calculated one from the Alexandria database"}, "values": {"electron_mass_mₑ": 16, "electron_masses_by_direction_mₑ": {"along a": 9.3, "along b": 16, "along c": "over 50"}, "electron_mass_within_layers_mₑ": 24, "electron_density_of_states_mass_mₑ": 11, "effective_density_of_conduction_states_at_300_K_per_cm3": 8.9e+20, "distance_to_the_next_conduction_band_of_its_spin_eV": 0.0, "hole_mass_mₑ": 3.0, "hole_masses_by_direction_mₑ": {"at 3° from [101]": 1.1, "along b": 23, "at 25° from the normal to the ab plane": 25}, "hole_mass_within_layers_mₑ": 8.6, "hole_density_of_states_mass_mₑ": 6.2, "effective_density_of_valence_states_at_300_K_per_cm3": 3.9e+20, "distance_to_the_next_valence_band_of_its_spin_eV": 0.07}, "ground_state": {"method": "r²SCAN+rVV10", "program": "dft", "energy_above_hull_meV_per_atom": 22, "magnetic_order": "antiferromagnetic"}, "notes_on_the_results": {"notes": ["Electrons: 9.28 mₑ along a, 15.6 along b and 58 along c, with a harmonic mean of 15.9. Within the layers the mass runs from 15.6 mₑ along b to 58 along c, with a harmonic mean of 24.5, or 23.8 with the heavier counted as 50. Their density-of-states mass, with all bands and valleys, is 10.8 mₑ. At the edge's own wavevector, the next band of its spin lies 0.06 eV higher. Among the states within 0.1 eV of the edge, that vertical distance falls to zero.", "The magnetic cell is twice as large as the crystal's primitive cell. That folds the bands, so the next band can be the same one, brought from another wavevector."], "on_the_method": {"known_error": "We have no test on magnets or on bands as narrow as its electrons' and holes', whose masses depend strongly on the functional, and whose real carriers often hop as small polarons."}}, "run_times": {"this_property": ["r²SCAN+rVV10 single point with band energies, 6 runs (22 atoms, 64 k-points, spin-polarised): from 12 s (bands at 1 k-point) to 81 s (bands at 320 k-points) on 16 vCPUs (AMD EPYC), summing to 4.8 min.", "BoltzTraP2, band interpolation and Boltzmann transport (22 atoms, 26 bands, 582 irreducible k-points): 10 s on 4 vCPUs (Intel Xeon).", "Together these used 78 vCPU-minutes."]}}